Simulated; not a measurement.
{"formula": "Ca4La2Sb3O2", "space_group": "I4/mmm", "property": "Bader charges", "method": {"name": "r²SCAN+rVV10, with Bader's analysis of the density", "program": "our DFT code", "known_error": "In our tests on over 100 crystals, our DFT code's and VASP's mean charges of an element differed by 0.01 e in the median, and by about 0.3 e at most, in perchlorates, where our DFT code's match a calculation with all the electrons."}, "notes": ["Sites are numbered by element in the order of the structure's list, and are given only where an element's atoms differ by 0.05 e or more.", "A Bader charge is not an oxidation state: in a salt it's usually smaller, and in an alloy it also counts how the atoms share the space.", "Our own script averages the atoms' charges, and gives any maximum of the density on a bond between two like atoms of a non-metal or metalloid to those atoms.", "Electrons between the atoms, as in an electride, count as an atom's unless the density has a maximum there.", "The values leave out spin–orbit coupling."], "values": {"mean_charges_e": {"Ca": 1.42, "La": 1.6, "Sb": -1.97, "O": -1.49}, "charges_of_unlike_sites_e": {"Sb1": -2.03, "Sb2": -1.94}, "mean_basin_volumes_Å3": {"Ca": 13.8, "La": 24.8, "Sb": 48.5, "O": 16.8}}, "structure": {"cell": {"a": 4.71, "c": 25.605}, "sites": [["Ca", "8g", 0, 0.5, 0.0817], ["La", "4e", 0, 0, 0.3081], ["Sb", "2a", 0, 0, 0], ["Sb", "4e", 0, 0, 0.1754], ["O", "4e", 0, 0, 0.4001]], "relaxed_in": "r²SCAN+rVV10", "starting_structure": "a calculated one from the Alexandria database"}, "ground_state": {"method": "r²SCAN+rVV10", "program": "our DFT code", "energy_above_hull_meV_per_atom": 18, "magnetic_order": "none"}, "run_times": {"this_property": ["Our DFT code, r²SCAN+rVV10 single point with Bader charges (11 atoms, 324 k-points): 41 s on 4 vCPUs (AMD EPYC)."]}}